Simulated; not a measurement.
{"title": "Ir dissolved in Al", "series": ["Guests in Al, on the host's site", "Ir in elemental metals, on the host's site"], "method": "Plane-wave PAW DFT in our DFT code, in a neutral periodic cell of the ideal crystal, of fixed size, at 0 K, with no zero-point energy or spin–orbit coupling. The learned potential PET-MAD-S 1.6 proposed starting structures, and gives none of the values. r²SCAN relaxed them with quicker settings: a 2×2×2 k-mesh, a smearing of 0.2 eV, coarser grids, larger cores for a host's late metals, and plane waves that fade out around 390 eV. r²SCAN's energies are single points at those structures, on a 9×9×9 mesh (interpolated from a coarser one) with that cutoff at 570 eV and a search for lower electronic and magnetic states, and are extrapolated from a smearing of 0.1 eV to none. PBEsol, RPBE and optB86b-vdW gave single points on the coarse mesh, with spin only where r²SCAN has moments and with those structures stretched to each one's own lattice, and take r²SCAN's correction for the mesh.", "definitions": "A solution energy is that of putting one guest atom in the crystal, and is positive where that costs energy. The guest comes from face-centred cubic Ir. A removed host atom joins the host. A relaxation volume is by how much the defect would swell a free crystal, from the cell's pressure. The strain energy is roughly what that swelling would take off the solution energy, and hasn't been taken off. A route's highest saddle includes the making of any vacancy, and so is its activation energy in equilibrium, along its easiest direction. Routes and sites that aren't listed aren't compared, and may be lower.", "known_errors": "These solution energies haven't been checked against measurements. In metals, solutes' activation energies by vacancies were on average 6% off the measured ones, and their differences 74%. That misses our mark for the differences. In tests, a final mesh 1.6 times as dense moved 9 solution energies by 0.03 eV on average (0.9% of their size, and 0.06 eV at most). Cells of twice the size moved 15 solution energies by 0.05 eV on average (1.4% of their size, and 0.19 eV at most). VASP in our DFT code's place moved 9 solution energies by 0.01 eV on average (0.3% of their size, and 0.03 eV at most).", "host": {"name": "Al", "structure": "face-centred cubic", "space_group": "Fm-3m (225)", "r²SCAN lattice constants, Å": [3.995, 3.995, 3.995], "r²SCAN bulk modulus, GPa": 91, "supercell": "108 sites, at least 11.98 Å from their images"}, "sites": {"on the Al site": {"solution energy, eV": {"r²SCAN": -2.06, "PBEsol": -1.79, "RPBE": -1.82, "optB86b-vdW": -1.78}, "agreement": "r²SCAN, PBEsol, RPBE and optB86b-vdW put it from -2.06 to -1.78 eV, a spread of 14% of r²SCAN's value.", "in r²SCAN": {"guest's nearest atoms' distances, Å": {"Al": [2.76, 2.77, 2.77, 2.77, 2.77, 2.77, 2.77, 2.77, 2.77, 2.77, 2.77, 2.77]}, "guest's moment, μB": 0.0, "relaxation volume, Å³": -8.2, "those distances in the perfect crystal, Å": {"Al": [2.82, 2.82, 2.82, 2.82, 2.82, 2.82, 2.82, 2.82, 2.82, 2.82, 2.82, 2.82]}, "guest's distance from the site, Å": 0.0, "largest move of a host atom, Å": 0.06, "strain energy of the fixed cell, eV": 0.01, "atoms around the guest (x y z from it, Å)": "Al 0.00 -1.95 1.96; Al -1.96 -1.95 0.00; Al 0.00 -1.95 -1.96; Al 1.96 -1.95 0.00; Al -1.96 0.00 1.96; Al 1.96 0.00 1.96; Al -1.96 0.00 -1.96; Al 1.96 0.00 -1.96; Al 0.00 1.96 1.96; Al -1.96 1.96 0.00; Al 0.00 1.96 -1.96; Al 1.96 1.96 0.00"}}}, "compared": {"each route's highest saddle over the guest on its lowest site, eV": {"by vacancies": {"r²SCAN": 2.45, "PBEsol": 2.25, "RPBE": 1.95, "optB86b-vdW": 1.94}}}, "run_times": ["r²SCAN relaxation of the perfect supercell, in our DFT code (108 atoms): 19 s on 16 vCPUs (AMD EPYC).", "r²SCAN single points at the full cutoff, on the fine mesh with a search for lower electronic states, and on the coarse mesh, in our DFT code, 2 runs (108 atoms): 20 to 31 s each on one H100.", "single points in PBEsol, RPBE, optB86b-vdW, in our DFT code, 2 runs (108 atoms): 12 to 15 s each on one H100.", "relaxations of a reference crystal or molecule in each functional, in our DFT code, 4 runs (1 atoms): 6 to 14 s each on 8 vCPUs (AMD EPYC).", "a search for single sites' forms with the learned potential PET-MAD-S 1.6, which only proposes structures (108 atoms): 86 s on 4 vCPUs (AMD EPYC).", "r²SCAN relaxations of one site, in our DFT code (108 atoms): 89 s on 8 vCPUs (Intel Xeon 6975P-C)."]}